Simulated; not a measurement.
{"formula": "C8H12Br2O4", "space_group": "P2_1/c", "property": "point defect", "of": {"defect": "O vacancy", "site": ["O", "4e", 0.1243, 0.0745, 0.1089]}, "method": {"name": "r²SCAN+rVV10 supercell at one k-point, searched from several starting structures in PBEsol, corrected for its size, and set against HSE06's band edges", "program": "VASP 6.6.1, with our DFT code for the band edges and the permittivity, and pydefect 0.10.1 for the correction", "known_error": "Seven anion vacancies' levels were 0.6 eV from measured ones on average; formation energies were 0.5 eV off for Schottky and Frenkel pairs, nearly all in halides, and a like calculation of neutral oxygen vacancies was 0.8 eV off."}, "notes": ["Charges from +2 to −2 were calculated, in a supercell of 104 atoms whose images lie 8.7 Å apart. There, at one mean-value k-point, away from Γ, VASP relaxed 15 defect structures with PBEsol, and then, with r²SCAN+rVV10, the best at each charge that the defect held. A relaxation stops, often at its first step in the second functional, once it is predicted to gain under 4 meV more in the first or 8 meV in the second, and that gain is counted. One that runs out of steps may have up to 50 meV left. The size correction (after Kumagai and Oba) uses a static permittivity of 2.8 to 3.4 by axis. Of two sites it is on the one that is lowest at a charge of 0, by 2.77 eV in PBEsol. Its other charges were started only there, and on another site its levels may differ.", "The remaining notes are on the crystal's structure and ground state.", "In a crystal of molecules, the gap in r²SCAN+rVV10 was typically 35 to 45% narrower than by G₀W₀ in our tests."], "caution": "Some of these results are doubtful; see the notes after them.", "structure": {"cell": {"a": 4.365, "b": 11.834, "c": 10.459, "beta": 90.84}, "sites": [["C", "4e", 0.0575, 0.0017, 0.3161], ["C", "4e", 0.0706, 0.0411, 0.4532], ["C", "4e", 0.2302, 0.0796, 0.2286], ["C", "4e", 0.2939, 0.1398, 0.0171], ["H", "4e", 0.0561, 0.6211, 0.0456], ["H", "4e", 0.1754, 0.0119, 0.7186], ["H", "4e", 0.1817, 0.124, 0.9256], ["H", "4e", 0.3072, 0.0609, 0.4805], ["H", "4e", 0.2836, 0.2291, 0.0417], ["H", "4e", 0.5322, 0.1122, 0.0167], ["O", "4e", 0.1243, 0.0745, 0.1089], ["O", "4e", 0.4451, 0.1373, 0.2637], ["Br", "4e", 0.2585, 0.6476, 0.7928]], "relaxed_in": "r²SCAN+rVV10", "starting_structure": "a measured one from the Crystallography Open Database"}, "values": {"host_band_gap_eV": 5.69, "stable_charges": [0, -1], "transition_levels": [{"charges": "0/-1", "above_valence_band_eV": 4.62, "below_conduction_band_eV": 1.06}], "formation_energy_with_fermi_level_at_valence_band_top_eV": {"+1": -0.11, "0": -0.51, "-1": 4.11, "-2": 9.87}, "formation_energy_with_fermi_level_in_mid_gap_eV": -0.51, "growth_for_these_energies": {"chemical_potentials_from_elements_at_0_K_eV": {"O": -2.67}, "in_equilibrium_with": ["the phases into which the crystal would decompose, in its place", "elemental C", "solid CH₄ from the Materials Project", "solid (H₃O)Br from the Materials Project", "solid (H₃O)Br·2H₂O from the Materials Project"]}, "unpaired_electrons": {"0": 0, "-1": 1}, "capture_of_a_carrier": {"charge_before": -1, "captures": "hole", "zero_phonon_line_eV": 4.62, "relaxation_energy_eV": 1.6, "mean_phonon_energy_meV": 55, "huang_rhys_factor": 29.2, "classical_barrier_to_nonradiative_capture_eV": 1.43, "emission_peak_if_radiative_eV": 3.03, "emission_width_at_300_K_eV": 0.79}}, "ground_state": {"method": "r²SCAN+rVV10", "program": "our DFT code", "energy_above_hull_meV_per_atom": 206, "magnetic_order": "none"}, "notes_on_the_results": {"notes": ["Its formation energy is below zero at every Fermi level, so either the crystal takes up this defect in bulk, or a competing phase that would limit it isn't listed.", "Aligned by the mean electrostatic potential, HSE06's valence-band top lies 0.69 eV below r²SCAN+rVV10's, and its conduction-band bottom 0.52 eV above r²SCAN+rVV10's, whose gap is 4.48 eV with the supercell's settings. Unless it is said below, a deep level stays put while those edges move, so its depth changes by that edge's shift.", "No positive state was found to be stable in the gap (though the crossing (+1/0) lies only 0.41 eV inside the valence band).", "At a charge of 0, one H atom nearby moves 1.8 Å, into the empty site, and then has 1 C at 1.09 Å, and two C have formed a bond of 1.50 Å. At a charge of −1, with one unpaired electron and 85% of the atoms' spin on one C, one Br and one O, one H atom nearby moves 1.8 Å, into the empty site, and then has 1 C at 1.09 Å, and two C have formed a bond of 1.51 Å.", "At a charge of −2 it or the atoms near it can rearrange, but the best such structure that was found misses being stable by 0.07 eV where it comes nearest: one H atom nearby moves 1.6 Å towards the site, and then has 1 C at 1.09 Å, while 3 other H atoms move 0.8 to 1.0 Å, and two C have formed a bond of 1.51 Å.", "By these energies the crystal can't form from Br₂, H₂ and O₂ at 1000 K and 1 bar (−1.08 eV for Br, −0.71 eV for H and −1.10 eV for O), so, of the growths that its competing phases allow, the one that needs the least of those gases is taken, whether or not it is the best. These energies put the crystal 206 meV per atom above its competing phases of other formulas, so it is taken as level with them, which narrows the chemical potentials' range or fixes them.", "At a charge of −1 the defect can capture a hole from the valence-band top, which frees 4.62 eV. The atoms then move, by 5.8 amu^½ Å in mass-weighted distance, and give 1.60 eV to phonons, so the emission peaks at 3.03 eV. Of that relaxation, 0.11 eV is the correction for the cell's size, mostly for the ions' polarisation beyond it. The motion and its forces are only those within the cell. By the forces that set off that motion, the phonons' mean energy is 55 meV, and so the Huang–Rhys factor is 29. That makes the band 0.70 eV wide at half its height in the cold, and 0.79 eV at 300 K. The two states' parabolas cross 1.4 eV up, which is the classical barrier to capture without light. Any error in HSE06's gap passes into these energies. Stiff modes rule the phonons' mean energy, so the Huang–Rhys factor is a lower bound. The hole is taken from its band's edge, though by this method it first traps itself in this crystal, by 0.22 eV, which would lower the zero-phonon line by as much. In our tests in GaN, this method's emission peaks were 0.15 to 0.9 eV too low.", "At a charge of −2 at least one starting structure didn't settle, or rearranged the whole cell, and is left out.", "With the Fermi level less than 1.58 eV below the conduction-band bottom its energy is below zero, so it would form until it had pushed the Fermi level back. No growth is in equilibrium with so unstable a crystal. Its own atoms' chemical potentials are on average 0.21 eV higher than those that are used, and one element's may be many times that, which would shift the formation energies, but not the levels.", "At a charge of +1, where it isn't stable, the last carriers may be the band's own, which only so small a cell holds near the defect. The size correction reaches 2.3 eV, so the energy at a charge of −2 is less sure. By this method, the last electron at a charge of −1 is bound hardly more deeply, if at all, than one that traps itself in the perfect crystal, which gains 1.36 eV with its self-interaction avoided. So it may belong or pass to the host, and that charge may not be stable. Only the nearest neighbours are listed, so longer bonds may be left out. HSE06 often makes so wide a gap too narrow, by a few tenths of an eV or, in the widest, by over 2 eV, so levels may lie further from one edge or both than is given, and one just inside the true gap may be missed. The edges' error also passes into the formation energies of charged states, and of those with a shallow or localised carrier.", "The remaining notes are on the crystal's structure and ground state.", "Its volume ends 7% smaller than in the measured structure from which it began. The calculation leaves out thermal and zero-point expansion."]}, "run_times": {"this_property": ["Our DFT code, r²SCAN single point, 2 runs (52 atoms): 7 s (20 k-points) and 10 s (84 k-points) on 16 vCPUs (AMD EPYC).", "Our DFT code, r²SCAN single point with band energies, 4 runs (52 atoms): from 6 s (20 k-points, bands at 10 k-points) to 22 s (20 k-points, bands at 58 k-points) on 16 vCPUs (AMD EPYC), summing to 52 s.", "Our DFT code, HSE06 single point with band energies (52 atoms, 12 k-points, bands at 2 k-points): 2.1 min on 16 vCPUs (AMD EPYC).", "Our DFT code, r²SCAN DFPT Γ-point phonons, permittivity and Born charges with their ground state (52 atoms, 20 k-points): 21 min on 16 vCPUs (Intel Xeon).", "pydefect, finite-size charge corrections, 17 runs: 2 to 4 s each on 4 vCPUs, summing to 43 s.", "Its runs, timed or not, include those on the perfect crystal, and any on an element, but not those behind its hull of competing phases."]}}